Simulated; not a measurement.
{"formula": "Ta4NbMn", "space_group": "P4/mmm", "property": "magnetic ground state among collinear orders", "method": {"name": "r²SCAN", "program": "dft", "known_error": "On metals of V to Ni other than oxides and halides in our tests, it told rightly whether a magnet has a net moment or is an antiferromagnet in 82 of 96, made strong magnets' net moments 14% too large on average, and gave moments to 13 of 22 that have no magnetic order. Its competing phases and elements may have used any of our builds. Put on one zero, their energies agreed within 0.13 meV per atom in nine of ten, but about one magnetic run in fifty ended in another state."}, "notes": ["The values leave out spin–orbit coupling."], "values": {"magnetic_order": "none", "kind_of_order_is_decided_in_this_method": true, "net_moment_μB_per_formula_unit": 0.0}, "structure": {"cell": {"a": 3.18, "c": 9.93}, "sites": [["Ta", "2g", 0, 0, 0.3505], ["Ta", "2h", 0.5, 0.5, 0.1709], ["Nb", "1a", 0, 0, 0], ["Mn", "1d", 0.5, 0.5, 0.5]], "relaxed_in": "r²SCAN", "starting_structure": "a calculated one from the Alexandria database"}, "ground_state": {"method": "r²SCAN", "program": "dft", "energy_above_hull_meV_per_atom": 46}, "notes_on_the_results": {"notes": ["No lower state came from starting with parallel or opposed spins."]}}